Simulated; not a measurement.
{"formula": "Cs3LiFeO4", "space_group": "Cc", "property": "band gap", "method": {"name": "HSE06, without phonons or spin–orbit coupling", "program": "dft", "known_error": "In our tests on 44 magnetic insulators of 3d metals, HSE06 missed the measured gap, mostly an edge of absorption, by 0.7 eV on average, and was usually too wide."}, "notes": ["Excitations within a partly filled d shell can absorb light far below this gap.", "Coordinates of k are in the reciprocal axes of the conventional cell.", "The remaining notes are on the crystal's structure and ground state.", "r²SCAN+U can choose the wrong magnetic order, or give one to a crystal that really has none."], "caution": "The crystal's structure or ground state is in some doubt; see the notes after the results.", "structure": {"cell": {"a": 10.673, "b": 10.674, "c": 6.787, "beta": 106.77}, "sites": [["Cs", "4a", 0, 0.0879, 0], ["Cs", "4a", 0.1426, 0.3811, 0.3361], ["Cs", "4a", 0.3383, 0.0706, 0.4234], ["Li", "4a", 0.4769, 0.2589, 0.0805], ["Fe", "4a", 0.2302, 0.2571, 0.8334], ["O", "4a", 0.0904, 0.3591, 0.784], ["O", "4a", 0.1425, 0.1318, 0.6704], ["O", "4a", 0.2995, 0.2631, 0.109], ["O", "4a", 0.3841, 0.2599, 0.7723]], "relaxed_in": "r²SCAN+U (U = 2.5 eV on Fe)", "starting_structure": "a guess, made by putting other elements into another crystal's structure, and relaxing or resizing it with learned potentials"}, "values": {"band_gap_eV": 2.68, "gap_type": "direct", "valence_top_at": "zone-boundary point k = (0.5, 0.5, −0.5)", "conduction_bottom_at": "zone-boundary point k = (0.5, 0.5, −0.5)", "least_direct_gap_eV": 2.68, "sizes_of_the_largest_moments_within_atomic_spheres_μB": {"Fe": 3.03, "O": 0.13}}, "ground_state": {"method": "r²SCAN+U", "program": "dft", "energy_above_hull_meV_per_atom": 10, "band_gap_eV": 1.45, "magnetic_order": "antiferromagnetic"}, "notes_on_the_results": {"notes": ["The valence bands are as high at the zone-boundary point k = (1, 0, −0.5), to within 0.01 eV.", "The remaining notes are on the crystal's structure and ground state.", "The crystal's relaxation moved far from the starting structure."]}, "run_times": {"this_property": ["HSE06 single point with band energies (18 atoms, 3×3×3 k-mesh, bands at 6 k-points, spin-polarised): 1.9 min on 16 vCPUs (Intel Xeon)."]}}